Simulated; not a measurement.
{"formula": "CuNpSe2", "space_group": "P2_1/c", "property": "magnetic ground state among collinear orders", "method": {"name": "r²SCAN", "program": "dft", "known_error": "On compounds of Ce, Yb and the actinides in our tests, it told rightly whether a magnet has a net moment or is an antiferromagnet in 29 of 41, and gave moments to 30 of 43 that have no magnetic order."}, "notes": ["The moments are spins alone, and a site's is that within a sphere whose radius is about 0.4 of its atom's shortest bond.", "A label such as Se2 counts that element's sites, in the structure's order.", "The values with spin–orbit coupling rest on a further run, with no atom moved and the spins started along c. All the others leave it out. A small change in an actinide's spin doesn't show that the coupling matters little.", "A partly filled 5f shell has several states in r²SCAN, and a calculation can end in one that is up to 0.1 eV per atom above the lowest, with another gap and another ranking of the magnetic orders.", "The moments on neptunium are the spins alone, without the orbital moment, which opposes the spin and is usually as large or larger. The real moments on neptunium, and their order, may be quite different, or they may vanish.", "r²SCAN puts the filled 5f levels of neptunium too high and the empty ones too low, so the real gap may be much wider than r²SCAN's.", "With spin–orbit coupling a gap in r²SCAN is usually too narrow, so it needn't be nearer the real one than the gap without."], "caution": "Some of these results are doubtful; see the notes after them.", "values": {"magnetic_order": "ferromagnetic", "kind_of_order_is_decided_in_this_method": true, "net_moment_μB_per_formula_unit": 4.0, "magnetisation_T": 0.52, "site_moments_μB": {"Np": 3.75, "Se2": -0.04}, "with_spin_orbit": {"sizes_of_spin_moments_μB": {"Np": 3.61}, "net_spin_moment_μB_per_formula_unit": 3.88}, "without_it_on_the_same_k_points": {"sizes_of_spin_moments_μB": {"Np": 3.75}, "net_spin_moment_μB_per_formula_unit": 4.0}, "list_of_orders": [{"order": "parallel spins", "energy_meV_per_magnetic_atom": 0}, {"order": "spins opposed in none of the Np–Np pairs at 4.12 Å, 1/4 at 4.56 Å, half at 4.73 Å, 1/4 at 5.69 Å and 1/4 at 5.74 Å", "energy_meV_per_magnetic_atom": 1.2}, {"order": "spins opposed in none of the Np–Np pairs at 4.12 Å, half at 4.56 Å, none at 4.73 Å, half at 5.69 Å and half at 5.74 Å", "energy_meV_per_magnetic_atom": 2.5}, {"order": "spins opposed in all of the Np–Np pairs at 4.12 Å, half at 4.56 Å, none at 4.73 Å, half at 5.69 Å and half at 5.74 Å", "energy_meV_per_magnetic_atom": 5.0}, {"order": "spins opposed in none of the Np–Np pairs at 4.12 Å, all at 4.56 Å, none at 4.73 Å, all at 5.69 Å and all at 5.74 Å", "energy_meV_per_magnetic_atom": 10.1}]}, "structure": {"cell": {"a": 6.723, "b": 7.452, "c": 7.168, "beta": 97.39}, "sites": [["Cu", "4e", 0.0712, 0.1556, 0.0474], ["Np", "4e", 0.3065, 0.5508, 0.1942], ["Se", "4e", 0.0935, 0.6139, 0.7812], ["Se", "4e", 0.4169, 0.2229, 1.0016]], "relaxed_in": "r²SCAN", "starting_structure": "a measured one from the Crystallography Open Database"}, "ground_state": {"method": "r²SCAN", "program": "dft", "energy_above_hull_meV_per_atom": 0}, "notes_on_the_results": {"notes": ["By their coarse meshes of k-points, the list's energies can be several meV off.", "The pairs that Se bridges at over 140° are Np–Se–Np at 5.69 Å (145°) and 5.74 Å (148°).", "This is the lowest state found from 15 collinear starts. The list's distances and energies, per Np, are from rougher runs with fewer k-points, on the structure relaxed from parallel spins. With the full k-points, and relaxed only where that promised a gain, the best other state of short period (spins opposed in none of the pairs at 4.12 Å, half at 4.56 Å, none at 4.73 Å, half at 5.69 Å and half at 5.74 Å) lies 4.3 meV per Np higher. An order that turns over less often, as with two layers up and two down, or unevenly, as with one spin in four, lies closer to parallel spins, at +3.0 meV per Np with the full k-points, but isn't counted as the best other state. The list leaves out further states, from +5.6 up.", "The ground state's band edges weren't searched for again with spin–orbit coupling, so its gap with that may be too wide."]}}